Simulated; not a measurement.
{"formula": "ScPdSb", "space_group": "F-43m", "property": "Raman spectrum", "method": {"name": "harmonic modes at Γ, from force constants, Born charges and Raman tensors by perturbation theory in r²SCAN, with Placzek's formula for a powder's areas at 532 nm and 300 K, off resonance", "program": "The DFT code, with our own scripts for the modes, their symmetries and their areas", "known_error": "In our tests on 40 insulators, half of 110 measured Raman lines were met within 1.4%, and nine in ten within 7%; the line of largest area was the one that is measured strongest in 8 of 10 crystals (whose spectra we took from memory), and no efficiency was set against a measured one."}, "notes": ["Strongest means of largest area. Widths aren't calculated, and a narrow line may stand taller.", "Only a few kinds of bond are examined in naming a mode's motion, so it may also stretch others.", "The values leave out spin–orbit coupling."], "caution": "Some of these results are doubtful; see the notes after them.", "values": {"lines_allowed_by_symmetry": 2, "strongest_line_cm-1": 168, "strongest_line_percent_of_area": 78, "strongest_line_efficiency_1e-9_per_cm_per_sr": 9400, "total_efficiency_1e-9_per_cm_per_sr": 12000, "lines": [{"frequency_cm-1": 168, "symmetry": "T2", "area_percent_of_strongest": 100, "kinetic_energy_and_motion": "Pd 50%, Sb 50%; stretches Pd–Sb"}, {"frequency_cm-1": 213, "symmetry": "T2", "area_percent_of_strongest": 28, "kinetic_energy_and_motion": "Sc 83%"}], "optical_modes_by_where_symmetry_allows_them": {"Raman and infrared": "2T2"}, "mean_electronic_permittivity": 16.21}, "structure": {"cell": {"a": 6.342}, "sites": [["Sc", "4a", 0, 0, 0], ["Pd", "4c", 0.25, 0.25, 0.25], ["Sb", "4b", 0.5, 0.5, 0.5]], "relaxed_in": "r²SCAN", "starting_structure": "a calculated one from the Materials Project"}, "ground_state": {"method": "r²SCAN", "program": "dft", "energy_above_hull_meV_per_atom": 0, "magnetic_order": "none"}, "notes_on_the_results": {"notes": ["With a least direct gap of only 1.23 eV in r²SCAN, the Raman strengths are rough, and in our test a gap of 1.2 eV gave ZnO the wrong strongest line. They grow fast as a gap narrows, so any error in the gap shows in them, and a laser of 2.33 eV that is near the real gap, or above it, gives other strengths, by resonance.", "Polar modes are given at their transverse frequencies, with only the Raman area that is scattered within about 15 cm⁻¹ of those. Their longitudinal and oblique waves scatter at other frequencies, up to 230 cm⁻¹, and are left out of the lines, the total and the shares.", "A separate calculation of its harmonic spectrum, by frozen waves, found no imaginary mode at its own wavevectors.", "The remaining notes are on the crystal's structure and ground state.", "Without spin–orbit coupling, a narrow gap in r²SCAN of a compound of Sb, Te, Hg or Tl can be too wide as well as too narrow."]}, "run_times": {"this_property": ["r²SCAN DFPT Γ-point phonons, permittivity and Born charges with their ground state (3 atoms, 7×7×7 k-mesh, further k-points of its own for the field's response): 25 s on 4 vCPUs (AMD EPYC).", "r²SCAN DFPT Raman tensors and χ⁽²⁾ with their ground state (3 atoms, 5×5×5 k-mesh, 11×11×11 k-mesh for the density and further k-points of its own for the field's response): 58 s on 16 vCPUs (AMD EPYC).", "Together these used 17 vCPU-minutes."]}}